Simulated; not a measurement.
{"formula": "LaTa3O9", "space_group": "C2/m", "property": "point defect", "of": {"defect": "O vacancy", "site": ["O", "4i", 0.3248, 0, 0.0004]}, "method": {"name": "DD-RSH-CAM supercell at one k-point, with the atoms held where r²SCAN left them after a search in PBEsol, and corrected for its size", "program": "VASP 6.6.1, with our DFT code for the band gap and the permittivities, and pydefect 0.10.1 for the correction", "known_error": "Seven anion vacancies' levels were 0.2 eV from measured ones on average."}, "notes": ["A shallow level's depth isn't the hybrid's own, since the model takes its mass and permittivity from the study in r²SCAN.", "The remaining notes are on the crystal's structure and ground state.", "The gap in r²SCAN is typically 20 to 30% too narrow, by our tests."], "caution": "Some of these results are doubtful; see the notes after them.", "structure": {"cell": {"a": 16.651, "b": 5.541, "c": 9.689, "beta": 125.02}, "sites": [["La", "4i", 0.1681, 0, 0.0008], ["Ta", "4i", 0.0846, 0, 0.2518], ["Ta", "4i", 0.2473, 0, 0.734], ["Ta", "4i", 0.424, 0, 0.26], ["O", "2a", 0, 0, 0], ["O", "2d", 0, 0.5, 0.5], ["O", "4i", 0.1656, 0, 0.4963], ["O", "4i", 0.3248, 0, 0.0004], ["O", "8j", 0.0091, 0.2406, 0.7673], ["O", "8j", 0.165, 0.2412, 0.233], ["O", "8j", 0.1734, 0.2495, 0.7703]], "relaxed_in": "r²SCAN", "starting_structure": "a calculated one from the Materials Project"}, "values": {"host_band_gap_eV": 4.93, "stable_charges": [2, 1, 0], "further_charges_may_be_stable": true, "transition_levels": [{"charges": "+2/+1", "above_valence_band_eV": 4.93, "below_conduction_band_eV": 0.0, "kind": "shallow donor"}, {"charges": "+1/0", "above_valence_band_eV": 4.93, "below_conduction_band_eV": 0.0, "kind": "shallow donor"}]}, "ground_state": {"method": "r²SCAN", "program": "our DFT code", "energy_above_hull_meV_per_atom": 16, "magnetic_order": "none"}, "notes_on_the_results": {"notes": ["Charges from +2 to 0 were calculated, in a supercell of 78 atoms whose images lie 9.7 Å apart. There, at one mean-value k-point, away from Γ, VASP relaxed eight defect structures with PBEsol, and then, with r²SCAN, the best at each charge that the defect held. A relaxation stops, often at its first step in the second functional, once it is predicted to gain under 4 meV more in the first or 8 meV in the second, and that gain is counted. One that runs out of steps may have up to 50 meV left. The size correction (after Kumagai and Oba) uses a static permittivity of 58 to 131 by axis. Of three sites it is on the one that is lowest at a charge of +2, by 1.15 and 1.42 eV in PBEsol. Its other charges were started only there, and on another site its levels may differ. Of the seven sites that O has, only three were calculated.", "VASP then ran DD-RSH-CAM on two of the defect's structures and on the perfect cell, with the atoms held. Those are the states that were stable in r²SCAN or might become so, and the hybrid hasn't tested any other charge. The valence-band top is the perfect cell's highest level, moved by r²SCAN's step from its k-point to the true top, and the gap of 4.9 eV is DD-RSH-CAM's by our DFT code. These values leave out spin–orbit coupling, which narrows the ground state's gap by 0.05 eV. DD-RSH-CAM's share of exact exchange falls from 100% at short range to 21% at long range, which is the inverse of the crystal's electronic permittivity, and is half way between at 0.4 Å. Where a band edge is made of d levels whose shell isn't full, DD-RSH-CAM's gap can be far too wide: by 1 to 3 eV in the monoxides from MnO to NiO (Liu et al., 2020, J. Phys.: Condens. Matter 32, 015502). In our tests it is 0.7 eV too wide in TiO₂, whose shell is empty, and in LiCoO₂, whose cobalt has no moment, it is 6.5 eV where HSE06 gives 4.2.", "As the Fermi level rises through the gap, the defect's charge goes from +2 to +1, then 0. (+2/+1) is shallow: no deeper state of its electron was found, and a hydrogen-like model with a calculated band mass of 0.51 free-electron masses binds it by under 0.01 eV. (+1/0) is shallow: no deeper state of its electron was found, and a hydrogen-like model with a calculated band mass of 0.51 free-electron masses binds it by under 0.01 eV. No negative state was found to be stable in the gap.", "Counting from the valence-band top, the study from r²SCAN's energies, in HSE06's gap of 3.8 eV, has (+2/+1) shallow, under 0.01 eV from the conduction-band bottom by a hydrogen-like model; (+1/0) shallow, under 0.01 eV from the conduction-band bottom by a hydrogen-like model.", "At a charge of +2, its 2 nearest Ta (at first 2.07 to 2.12 Å away) move about 0.15 Å outwards.", "In DD-RSH-CAM some of the charge is in a band at a charge of +1, so that state is left out.", "No run was made at a negative charge, since the search stops where PBEsol shows no level of the defect's own for more electrons, so such a state isn't ruled out.", "These further numbers aren't settled. A state at a charge of +1 isn't counted, since some of the charge is in a band. If it is counted, then by DD-RSH-CAM's own states, at +2 and +1, (+2/+1) lies 0.09 eV below the conduction-band bottom. The energy of so spread an electron depends on the cell. At its one k-point, the perfect crystal's lowest empty level lies 0.24 eV above the conduction-band bottom, and the electron gains up to 0.36 eV by exchange with itself.", "The remaining notes are on the crystal's structure and ground state.", "The crystal lies 16 meV per atom above another structure of this formula, one built by analogy with a form of PrTa₃O₉, in space group P2_1/m.", "Another structure of this formula, a measured one (COD 1540895) in space group Pnma, lies 12 meV per atom below the crystal."]}, "run_times": {"this_property": ["Our DFT code, r²SCAN DFPT permittivity and Born charges with their ground state (26 atoms, 36 k-points, further k-points of its own for the field's response): 63 s on 16 vCPUs (AMD EPYC).", "Our DFT code, RPA@r²SCAN dielectric matrix at one q-point with its ground state (26 atoms, 3 k-points, 1,527 empty bands, 150 eV screening cutoff): 52 s on 16 vCPUs (AMD EPYC).", "Our DFT code, DD-RSH-CAM single point (26 atoms, 36 k-points): 3.9 min on 16 vCPUs (AMD EPYC).", "Our DFT code, DD-RSH-CAM's screened stand-in single point with band energies (26 atoms, 36 k-points, bands at 4 k-points): 5.2 min on 16 vCPUs (AMD EPYC).", "Our DFT code, r²SCAN single point (26 atoms, 36 k-points): 16 s on 4 vCPUs (AMD EPYC).", "Our DFT code, HSE06 single point with band energies (26 atoms, 36 k-points, bands at 4 k-points): 4.8 min on 16 vCPUs (AMD EPYC).", "Our DFT code, r²SCAN single point with band energies (26 atoms, 72 k-points, bands at 4 k-points): 10 s on 16 vCPUs (AMD EPYC).", "Our DFT code, r²SCAN DFPT Γ-point phonons, permittivity and Born charges with their ground state (26 atoms, 36 k-points, further k-points of its own for the field's response): 1.9 min on 16 vCPUs (AMD EPYC).", "Our DFT code, r²SCAN DFPT Γ-point phonons with their ground state (26 atoms, 108 k-points): 2.4 min on 16 vCPUs (AMD EPYC).", "pydefect, finite-size charge corrections, 9 runs: 2 to 5 s each on 4 vCPUs, summing to 32 s.", "Its runs, timed or not, include those on the perfect crystal, and the semilocal search for the defect's structures."]}}